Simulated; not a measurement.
{"formula": "La3Tl5", "space_group": "Cmcm", "property": "Bader charges", "method": {"name": "r²SCAN, with Bader's analysis of the density", "program": "our DFT code", "known_error": "In our tests on over 100 crystals, our DFT code's and VASP's mean charges of an element differed by 0.01 e in the median, and by about 0.3 e at most, in perchlorates, where our DFT code's match a calculation with all the electrons."}, "notes": ["Sites are numbered by element in the order of the structure's list, and are given only where an element's atoms differ by 0.05 e or more.", "A Bader charge is not an oxidation state: in a salt it's usually smaller, and in an alloy it also counts how the atoms share the space.", "Our own script averages the atoms' charges, and gives any maximum of the density on a bond between two like atoms of a non-metal or metalloid to those atoms.", "Electrons between the atoms, as in an electride, count as an atom's unless the density has a maximum there.", "The values leave out spin–orbit coupling."], "structure": {"cell": {"a": 10.523, "b": 8.514, "c": 10.778}, "sites": [["La", "4c", 0, 0.1308, 0.25], ["La", "8e", 0.2965, 0, 0], ["Tl", "4c", 0, 0.512, 0.25], ["Tl", "8f", 0, 0.1942, 0.5476], ["Tl", "8g", 0.2132, 0.79, 0.25]], "relaxed_in": "r²SCAN", "starting_structure": "a calculated one from the Materials Project"}, "values": {"mean_charges_e": {"La": 1.39, "Tl": -0.83}, "charges_of_unlike_sites_e": {"Tl1": -0.64, "Tl2": -0.87, "Tl3": -0.9}, "mean_basin_volumes_Å3": {"La": 25.6, "Tl": 32.9}}, "ground_state": {"method": "r²SCAN", "program": "our DFT code", "energy_above_hull_meV_per_atom": 0, "magnetic_order": "none"}, "run_times": {"this_property": ["Our DFT code, r²SCAN single point with Bader charges (16 atoms, 192 k-points): 19 s on 16 vCPUs (AMD EPYC)."]}}